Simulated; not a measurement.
{"formula": "Sr3CeTi4O12", "space_group": "Pm", "property": "magnetic ground state among collinear orders", "method": {"name": "r²SCAN+U (U = 1 eV on Ce and 1.4 eV on Ti)", "program": "dft", "known_error": "On oxides and halides of Ce and uranium we have tested it on only two measured magnets, which are too few to give its error."}, "notes": ["The moments are spins alone, and a site's is that within a sphere whose radius is about 0.4 of its atom's shortest bond.", "A label such as Ti1 counts that element's sites, in the structure's order.", "The polarisation is averaged over about 0.1 eV, and is negative since it favours the spin of the negative moments."], "caution": "Some of these results are doubtful; see the notes after them.", "structure": {"cell": {"a": 5.538, "b": 7.794, "c": 5.551, "beta": 89.47}, "sites": [["Sr", "1a", 0, 0, 0], ["Sr", "1a", 0.4993, 0, 0.4951], ["Sr", "1b", 0.5072, 0.5, 0.5024], ["Ce", "1b", 0.0129, 0.5, 0.0038], ["Ti", "2c", 0.0039, 0.2491, 0.4997], ["Ti", "2c", 0.5036, 0.2493, 0.0012], ["O", "1a", -0.0195, 0, 0.5384], ["O", "1a", 0.5266, 0, 0.9598], ["O", "1b", 0.0262, 0.5, 0.4489], ["O", "1b", 0.4704, 0.5, 0.0397], ["O", "2c", 0.2455, 0.222, 0.2424], ["O", "2c", 0.2568, 0.2648, 0.7469], ["O", "2c", 0.7483, 0.2461, 0.2555], ["O", "2c", 0.767, 0.2895, 0.7637]], "relaxed_in": "r²SCAN+U (U = 1 eV on Ce and 1.4 eV on Ti)", "starting_structure": "a guess, made by putting other elements into another crystal's structure, and relaxing or resizing it with learned potentials"}, "values": {"magnetic_order": "ferrimagnetic", "kind_of_order_is_decided_in_this_method": true, "net_moment_μB_per_formula_unit": 0.0, "site_moments_μB": {"Ce": 0.93, "Ti1": -0.19, "Ti2": -0.19}, "spin_polarisation_at_fermi_level_percent": -89, "list_of_orders": [{"order": "the ground state's order (spins opposed in none of the Ti1–Ti1 pairs at 5.54 Å, none of the Ce–Ce pairs at 5.54 Å, none at 5.55 Å and all of the Ce–Ti2 pairs at 3.34 Å)", "energy_meV_per_magnetic_atom": -16.2}, {"order": "spins opposed in none of the Ti1–Ti1 pairs at 5.54 Å, all of the Ce–Ce pairs at 5.54 Å, none at 5.55 Å and half of the Ce–Ti2 pairs at 3.34 Å", "energy_meV_per_magnetic_atom": -9.3}, {"order": "spins opposed in none of the Ti1–Ti1 pairs at 5.54 Å, none of the Ce–Ce pairs at 5.54 Å, all at 5.55 Å and half of the Ce–Ti2 pairs at 3.34 Å", "energy_meV_per_magnetic_atom": -9.2}, {"order": "parallel spins", "energy_meV_per_magnetic_atom": 0}]}, "ground_state": {"method": "r²SCAN+U", "program": "dft", "energy_above_hull_meV_per_atom": 0}, "notes_on_the_results": {"notes": ["By their coarse meshes of k-points, the list's energies can be several meV off.", "The pairs of Ti spins that O bridges at over 140° are Ti–O–Ti at 3.90 Å (161 to 167°) and 3.94 Å (173 to 177°). The sites' moments are cancelled by an opposed spin that is spread over the other atoms and between them.", "This is the lowest state found from 38 collinear starts. The list's distances and energies, per Ce, are from rougher runs with fewer k-points, on the structure relaxed from parallel spins. With the two compared states relaxed and with the full k-points, this state lies 16.7 meV per Ce below parallel spins. The list leaves out further states, from +7.9 up.", "The electrons with a U may settle in several states, and this is the lowest that a search found in this cell. An order of f orbitals can distort a crystal far more here than it really does. The moment on Ce is the spin alone, without the orbital moment, which opposes the spin and is usually larger.", "The ground state's Fermi level lies about 0.5 eV above a gap of about 0.9 eV, with 1 electron between them for every 20 atoms. The spin of the positive moments has a gap of 1.44 eV, with the Fermi level within 0.05 eV of its upper edge.", "The crystal comes out as a metal with its U, which suits insulators: a U favours moments, and an order of charges or orbitals that would open a gap can be missed."]}}